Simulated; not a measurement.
{"formula": "CuScSnTeSe2", "space_group": "Cmcm", "property": "spin–orbit splittings at the band edges", "method": {"name": "r²SCAN with spin–orbit coupling", "program": "dft", "known_error": "In our tests on 11 semiconductors with no atom heavier than tellurium, r²SCAN's split-off energies were typically 5% under the measured ones (in Carrier and Wei, arXiv:cond-mat/0403409), while its gaps are usually too narrow, and its spin splittings have had only one test against measurement (Sakano et al., arXiv:1205.3005)."}, "notes": ["The bands, and so the gap, were made self-consistent with spin–orbit coupling, with no atom moved.", "The remaining notes are on the crystal's structure and ground state.", "r²SCAN puts Cu's and Ag's filled d levels too high, so such a compound's gap is typically 0.6 to 1.1 eV too narrow, and can close."], "values": {"r²SCAN_gap_without_the_coupling_eV": 0.08, "r²SCAN_gap_with_the_coupling_eV": 0.0}, "structure": {"cell": {"a": 3.977, "b": 13.568, "c": 10.701}, "sites": [["Cu", "4c", 0, 0.4671, 0.25], ["Sc", "4a", 0, 0, 0], ["Sn", "4c", 0, 0.7875, 0.25], ["Te", "4c", 0, 0.0924, 0.25], ["Se", "8f", 0, 0.3685, 0.061]], "relaxed_in": "r²SCAN", "starting_structure": "a calculated one from the Open Quantum Materials Database"}, "ground_state": {"method": "r²SCAN", "program": "dft", "energy_above_hull_meV_per_atom": 110, "magnetic_order": "none"}, "notes_on_the_results": {"notes": ["With the coupling any gap is under 0.05 eV in this functional, so there are no band edges to tell of.", "HSE06 with the coupling keeps a gap, of 0.31 eV."]}, "run_times": {"this_property": ["r²SCAN+SOC single point with band energies (12 atoms, 96 k-points, with a search for the band edges over many further k-points): 28 s on 16 vCPUs (AMD EPYC)."]}}